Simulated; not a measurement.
{"formula": "TiGeVO6", "space_group": "P4_2nm", "property": "relaxed structure and formation energy", "method": {"name": "r²SCAN+U (U = 1.4 eV on Ti and 1 eV on V)", "program": "dft", "known_error": "On oxides and halides with a U in our tests, it missed measured formation enthalpies by 0.03 eV per atom and volumes by 1% on average. Its competing phases and elements may have used any of our builds. Put on one zero, their energies agreed within 0.13 meV per atom in nine of ten, but about one magnetic run in fifty ended in another state."}, "notes": ["A learned potential took the relaxation's first steps, and DFT finished it. No distortion of lower symmetry was looked for, except any that an order of spins or orbitals brings, so the crystal may be unstable against one.", "The hull is built from a list of measured and predicted phases of these elements, in the same method. Most of those were relaxed by a learned potential and then loosely by DFT, which in a few left the potential's cell as it was.", "The energies of the metals with a U, and of O₂, F₂ and Cl₂, each have a shift that is fitted to measured formation enthalpies.", "A label such as O1 counts that element's sites, in the structure's order.", "Our list of phases has no other structure of this formula, so none was compared.", "In our tests on six oxides and oxyhalides of Ti or V with one d electron, the gap in r²SCAN with a U was 0.1 to 0.7 eV too narrow in three, but about 0.8 too wide in the three whose measured gaps are only 0.1 to 0.2 eV.", "r²SCAN+U can choose the wrong magnetic order, or give one to a crystal that really has none.", "A U can give moments to a compound with one d electron that really has none, as it does the metal SrVO₃, and VO₂, whose ions really pair."], "caution": "Some of these results are doubtful; see the notes after them.", "values": {"formation_energy_eV_per_atom": -2.547, "energy_above_hull_meV_per_atom": 16, "band_gap_eV": 1.61, "gap_is_direct": true, "least_direct_gap_eV": 1.61, "density_g_per_cm3": 5.0, "volume_Å3_per_atom": 9.87, "magnetic_order": "antiferromagnetic", "kind_of_order_is_decided_in_this_method": true, "net_moment_μB_per_formula_unit": 0.0, "dimensions_of_bonding": 3, "is_polar": true, "nearest_neighbours_Å": {"Ge–O": 1.89, "Ti–O": 1.9, "V–O": 1.91}, "neighbours": {"Ti": "6 O (2 at 1.90, 2 at 1.96 and 2 at 2.02 Å) [TiO₆ octahedron, angles 77 to 99°]", "Ge": "6 O (4 at 1.89 and 2 at 1.90 Å) [GeO₆ octahedron, angles 80 to 98°]", "V": "6 O (4 at 1.91 and 2 at 1.97 Å) [VO₆ octahedron, angles 79 to 100°]", "O1": "1 Ge at 1.89 Å, 1 V at 1.91 Å and 1 Ti at 1.96 Å", "O2": "1 Ge at 1.90 Å, 1 V at 1.91 Å and 1 Ti at 2.02 Å", "O3": "1 Ge at 1.89 Å, 1 Ti at 1.90 Å and 1 V at 1.97 Å"}, "shortest_distances_of_other_pairs_Å": {"Ti–V": 2.9, "Ge–V": 2.93, "Ti–Ge": 2.99}, "lowest_mixture_of_other_formulas": [{"formula": "Ge2VO6", "space_group": "P4_2/mnm", "share_of_atoms": 0.5, "formation_energy_eV_per_atom": -2.104, "structure_is_from": "our own calculations"}, {"formula": "TiO2", "space_group": "I4_1/amd", "share_of_atoms": 0.333, "formation_energy_eV_per_atom": -3.301, "structure_is_from": "the Materials Project"}, {"formula": "VO2", "space_group": "P2_1/c", "share_of_atoms": 0.167, "formation_energy_eV_per_atom": -2.465, "structure_is_from": "our own calculations"}], "energy_above_that_mixture_meV_per_atom": 16}, "structure": {"cell": {"a": 4.486, "c": 8.824}, "sites": [["Ti", "2a", 0, 0, 0], ["Ge", "2a", 0, 0, 0.3387], ["V", "2a", 0, 0, 0.6708], ["O", "4c", 0.1911, 0.1911, 0.5029], ["O", "4c", 0.1986, 0.1986, 0.1783], ["O", "4c", 0.2018, 0.2018, 0.8404]], "relaxed_in": "r²SCAN+U (U = 1.4 eV on Ti and 1 eV on V)", "before_relaxation": {"source": "a calculated one from the Alexandria database", "space_group": "P4_2nm", "cell": {"a": 4.553, "c": 8.921}, "sites": [["Ti", "2a", 0, 0, 0], ["Ge", "2a", 0, 0, 0.3394], ["V", "2a", 0, 0, 0.6716], ["O", "4c", 0.1916, 0.1916, 0.5036], ["O", "4c", 0.197, 0.197, 0.1784], ["O", "4c", 0.2008, 0.2008, 0.8428]]}}, "notes_on_the_results": {"notes": ["Through its 6 O, Ti shares edges with 1 Ge and 1 V, and corners with 4 Ge and 4 V. Through its 6 O, Ge shares edges with 1 Ti and 1 V, and corners with 4 Ti and 4 V. Through its 6 O, V shares edges with 1 Ti and 1 Ge, and corners with 4 Ti and 4 Ge.", "The formation energy is relative to Ti's fitted energy, diamond Ge, V's fitted energy and O₂'s fitted energy.", "The TiO₂ in the mixture lies 8 meV per atom below its usual form, which is in space group P4_2/mnm (COD 9001681).", "Occupations of the d shells' natural orbitals, out of 1 for each spin, with U = 1.4 eV on Ti and 1 eV on V: Ti, 0.30, 0.29, 0.17, 0.16, 0.12 in both spins; V, majority 0.97, 0.35, 0.30, 0.23, 0.22 and minority 0.30 × 2, 0.18, 0.17, 0.08.", "The electrons with a U may settle in several states, and this is the lowest that a search found in this cell.", "The band gap is direct, at R."]}, "run_times": {"relaxation_and_ground_state": ["The learned potential PET-OMat, first guess at the structure, which DFT may not use (18 atoms): 9 s on 4 vCPUs (AMD EPYC).", "r²SCAN+U single point, 11 runs: from 8 s (18 atoms, 75 k-points, light settings) to 42 s (18 atoms, 216 k-points, spin-polarised) on 4 vCPUs (AMD EPYC), summing to 4.1 min.", "r²SCAN+U single point, 4 runs (spin-polarised): from 15 s (36 atoms, 32 k-points, light settings) to 21 s (18 atoms, 216 k-points) on 16 vCPUs (AMD EPYC), summing to 73 s.", "r²SCAN+U search for the lowest filling of the orbitals, 2 runs (18 atoms, 18 k-points, spin-polarised, light settings): 16 to 75 s each on 4 vCPUs (AMD EPYC).", "r²SCAN+U relaxation (18 atoms, 75 k-points, spin-polarised, 6 steps): 22 s on 16 vCPUs (AMD EPYC).", "r²SCAN+U single point with band energies, 2 runs (18 atoms, 216 k-points, spin-polarised): 22 s (bands at 43 k-points) and 35 s (bands at 88 k-points) on 16 vCPUs (AMD EPYC).", "Together these used 63 vCPU-minutes."]}}